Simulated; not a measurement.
{"formula": "CdS", "space_group": "F-43m", "property": "a dopant's or impurity's charge states, levels and formation energy", "of": {"defect": "interstitial Ag"}, "series": ["Guests between the atoms in CdS (F-43m)", "Ag between the atoms in different crystals"], "results": {"r²SCAN": {"method": {"name": "r²SCAN supercell at one k-point, searched from several starting structures in PBEsol, corrected for its size, and set against HSE06's band edges, with the energies of the states that are stable or nearly so from a larger supercell of 128 atoms", "program": "VASP 6.6.1 for the supercells and the alignment of the band edges, and our DFT code for the host's permittivities, gap in HSE06 and competing phases, with our own scripts for the search, the relaxations and the size correction", "known_error": "As it's run here, against 10 measured levels of interstitials (all in Si or Ge), this method was 0.08 eV off on average, or 7% of the gap (18% at worst), where guessing mid-gap is 27% off. Any that it didn't find in the gap (2) count as at its edge. That passed our mark. As it's run here, against 33 measured levels of 4d and 5d metals on a site (21 in Si or Ge), this method was 0.18 eV off on average, or 14% of the gap (35% at worst), and mostly too high, where guessing mid-gap is 26% off. Any that it didn't find in the gap (5) count as at its edge. That passed our mark. The tests of the method as it's run here weren't blind: the calculation, and our rules for which values count, were refined after results on those cases had been seen, though nothing was fitted to them. Formation energies were checked only for 8 interstitial 3d metals in Si, and were 0.43 eV (16%) from measured ones on average, and mostly too low.", "formation_energies": "They are VASP's, all lowered by 0.04 eV, which is our DFT code's difference from it on single points at a charge of +1, each with its own elements. That is because VASP's PAW files here are lighter."}, "values": {"host_band_gap_in_HSE06_eV": 2.11, "stable_charges": [1, 0], "transition_levels": [{"charges": "+1/0", "rests_on": "a hydrogen-like model with r²SCAN's band mass", "above_valence_band_eV": 2.08, "below_conduction_band_eV": 0.03, "kind": "shallow donor"}], "formation_energy_with_fermi_level_at_valence_band_top_eV": {"+1": -0.35, "0": 1.73}, "formation_energy_with_fermi_level_in_mid_gap_eV": 0.7, "growth_for_these_energies": {"favours_the_defect": "most", "chemical_potentials_from_elements_at_0_K_eV": {"Ag": 0.0}, "in_equilibrium_with": ["elemental Ag"]}}, "bader_charges": {"method": "Bader's partition of r²SCAN's density in our DFT code, on VASP's structures and spins, in units of e. They are usually much smaller than formal charges.", "by_the_cell's_charge": {"+1": {"guest": 0.34, "nearest_neighbours": [{"element": "Cd", "count": 6, "mean_charge": 0.94, "in_the_perfect_crystal": 0.94}, {"element": "S", "count": 4, "mean_charge": -0.92, "in_the_perfect_crystal": -0.94}]}}}, "second_code": {"method": "Our DFT code repeated the stable states in r²SCAN as single points on VASP's structures and spins, with its own PAW files and its own energies of the elements. It then searched each for a lower electronic state, with the spin free and the atoms held. The structures, the band edges, any change in a larger supercell and any hydrogen-like estimate are taken from the first calculation, so those aren't checked.", "formation_energy_from_the_elements_in_mid_gap": {"VASP_eV": 0.74, "dft_eV": 0.7, "difference_as_percent": -5.3}, "search_by_charge": {"+1": "It found no state more than 0.05 eV lower."}}}, "HSE06": {"method": {"name": "HSE06 supercell at one k-point, with the atoms relaxed from where r²SCAN left them after a search in PBEsol, and corrected for its size, with r²SCAN's changes of energy in a larger supercell of 128 atoms", "program": "Our DFT code, after the semilocal runs in VASP 6.6.1, with our own scripts for the search, the relaxations and the size correction", "known_error": "As it's run here, against 9 measured levels of interstitials (all in Si or Ge), this method was 0.13 eV off on average, or 12% of the gap (28% at worst), where guessing mid-gap is 26% off. Any that it didn't find in the gap (2) count as at its edge. That missed our pass mark, since it lacked over a fifth of the levels. It gave no value for 1 more. As it's run here, against 33 measured levels of 4d and 5d metals on a site (21 in Si or Ge), this method was 0.12 eV off on average, or 10% of the gap (32% at worst), and mostly too high, where guessing mid-gap is 26% off. Any that it didn't find in the gap (6) count as at its edge. That passed our mark. The tests of the method as it's run here weren't blind: the calculation, and our rules for which values count, were refined after results on those cases had been seen, though nothing was fitted to them."}, "values": {"host_band_gap_eV": 2.11, "stable_charges": [1, 0], "transition_levels": [{"charges": "+1/0", "rests_on": "a hydrogen-like model with r²SCAN's band mass", "above_valence_band_eV": 2.08, "below_conduction_band_eV": 0.03, "kind": "shallow donor"}]}}, "DD-RSH-CAM": {"method": {"name": "DD-RSH-CAM supercell at one k-point, with the atoms relaxed from where r²SCAN left them after a search in PBEsol, and corrected for its size, with r²SCAN's changes of energy in a larger supercell of 128 atoms", "program": "Our DFT code, after the semilocal runs in VASP 6.6.1, with our own scripts for the search, the relaxations and the size correction", "known_error": "As it's run here, against 9 measured levels of interstitials (all in Si or Ge), this method was 0.23 eV off on average, or 20% of the gap (54% at worst), and mostly too high, where guessing mid-gap is 26% off. Any that it didn't find in the gap (2) count as at its edge. That missed our pass mark, since it lacked over a fifth of the levels. It gave no value for 1 more. As it's run here, against 31 measured levels of 4d and 5d metals on a site (21 in Si or Ge), this method was 0.17 eV off on average, or 13% of the gap (32% at worst), and mostly too high, where guessing mid-gap is 25% off. Any that it didn't find in the gap (6) count as at its edge. That passed our mark. It gave no value for 2 more. The tests of the method as it's run here weren't blind: the calculation, and our rules for which values count, were refined after results on those cases had been seen, though nothing was fitted to them."}, "values": {"host_band_gap_eV": 2.68, "stable_charges": [1, 0], "transition_levels": [{"charges": "+1/0", "rests_on": "a hydrogen-like model with r²SCAN's band mass", "above_valence_band_eV": 2.65, "below_conduction_band_eV": 0.03, "kind": "shallow donor"}]}}}, "agreement": "The functionals r²SCAN, HSE06 and DD-RSH-CAM agree that this defect can turn positive (a donor level), and that it is stable at a charge of +1 and 0. A level counts here however deep it is, and needn't dope the crystal. The one level that can be compared is (+1/0): r²SCAN, HSE06 and DD-RSH-CAM make it shallow by the same hydrogen-like model, and differ by under 1% of the gap. These results aren't independent: the hybrids start from r²SCAN's structures and spins, or from each other's, and try no other charge, and r²SCAN takes HSE06's band edges.", "formation_energy_from_the_elements_in_mid_gap": {"about": "The guest comes from its element at 0 K, and any atom that it replaces returns to its own, so no compound limits their chemical potentials. The Fermi level is in the middle of HSE06's gap, and each method has its own lowest charge there. The elements have r²SCAN's structures and magnetic orders in each method, but for weak moments and moves worth under 0.05 eV, and any change that r²SCAN found in a larger supercell is added in each. Unless it's noted otherwise, the r²SCAN and rev-vdW-DF2 values are VASP's, shifted by our DFT code's difference from it on single points in r²SCAN. The HSE06 value comes from the same code and supercells as its levels, with no dispersion forces. The rev-vdW-DF2 value comes from single points in VASP on r²SCAN's structures and spins, at each charge within 0.5 eV of the lowest in r²SCAN. HSE06's and rev-vdW-DF2's formation energies haven't been checked against measurements.", "r²SCAN": {"program": "VASP, shifted towards our DFT code", "charge": 1, "energy_eV": 0.7}, "HSE06": {"program": "our DFT code", "charge": 1, "energy_eV": 0.67, "by_charge_with_fermi_level_at_valence_band_top_eV": {"+1": -0.38}}, "rev-vdW-DF2": {"program": "VASP, shifted towards our DFT code", "charge": 1, "energy_eV": 0.79}, "agreement": {"on_the_sign": "they agree", "spread_eV": 0.12, "spread_as_percent_of_the_mean_size": 17}}, "explaining_quantities": {"about": "These are for the first supercell, and the charges that came out stable, except those whose energy is only an estimate. Each functional relaxes from the last one's structure, and stops once it's predicted to gain under 8 meV more (16 in r²SCAN, after its first step), so distances may be a few hundredths of an Å off its own minimum, or still the last one's. One k-point can split bonds that should be equal, by as much as 6% for a soft centre in a narrow gap, and so a splitting of that size doesn't show a real distortion. A guest's move off its site may be false too. Orbitals are Kohn–Sham ones at the supercell's one k-point, which misses the band edges, and count from that functional's own valence-band top with no correction for the cell's charge, so they aren't transition levels. The nearest atoms needn't all be bonded.", "host_band_edges_on_r²SCAN's_structure_with_the_mean_potentials_aligned": {"r²SCAN": {"valence_band_top_eV": 0.0, "conduction_band_bottom_eV": 1.53}, "HSE06": {"valence_band_top_eV": -0.39, "conduction_band_bottom_eV": 1.72}}, "host_static_permittivity_in_r²SCAN_principal_values": [9.1, 9.1, 9.1], "r²SCAN": {"moments_and_shares": "within VASP's atomic spheres", "by_charge": {"+1": {"no_atom_moved_in_this_functional": true, "nearest_atoms_Å": {"S": [2.57, 2.58, 2.58, 2.6], "Cd": [3.02, 3.03, 3.03, 3.06, 3.07, 3.07]}, "largest_move_of_a_host_atom_Å": 0.11, "the_cell's_moment_μB": 0, "highest_filled_orbital": {"eV": -0.07, "percent_on_the_guest": 4}, "lowest_empty_orbital": {"eV": 2.29, "percent_on_the_guest": 4}}}}, "HSE06": {"moments_and_shares": "Hirshfeld's and Voronoi's, in our DFT code", "by_charge": {"+1": {"nearest_atoms_Å": {"S": [2.58, 2.58, 2.58, 2.6], "Cd": [3.04, 3.04, 3.05, 3.07, 3.08, 3.09]}, "largest_move_of_a_host_atom_Å": 0.12, "the_cell's_moment_μB": 0, "highest_filled_orbital": {"eV": -0.09, "percent_on_the_guest": 2}, "lowest_empty_orbital": {"eV": 2.91, "percent_on_the_guest": 3}}}}, "DD-RSH-CAM": {"moments_and_shares": "Hirshfeld's and Voronoi's, in our DFT code", "by_charge": {"+1": {"nearest_atoms_Å": {"S": [2.57, 2.58, 2.58, 2.6], "Cd": [3.04, 3.04, 3.05, 3.07, 3.08, 3.09]}, "largest_move_of_a_host_atom_Å": 0.13, "the_cell's_moment_μB": 0, "highest_filled_orbital": {"eV": -0.12, "percent_on_the_guest": 1}, "lowest_empty_orbital": {"eV": 3.52, "percent_on_the_guest": 3}}}}}, "structure": {"host": {"relaxed_in": "r²SCAN", "relaxed_by": "our DFT code", "cell": {"a": 5.878}, "sites": [["Cd", "4a", 0, 0, 0], ["S", "4c", 0.25, 0.25, 0.25]], "starting_structure": "a measured one from the Crystallography Open Database"}, "defect_in_r²SCAN": {"supercell_vectors_Å": [[-8.816, 0.0, 8.816], [0.0, 8.816, 8.816], [-8.816, 8.816, 0.0]], "the_16_nearest_atoms_from_the_guest_by_charge_Å": {"+1": [["S", 1.51, -1.47, 1.47], ["S", -1.48, -1.47, -1.52], ["S", -1.48, 1.52, 1.47], ["S", 1.5, 1.5, -1.51], ["Cd", 0.01, 0.03, 3.02], ["Cd", 0.02, -3.03, -0.03], ["Cd", -3.03, 0.04, -0.02], ["Cd", 3.06, 0.03, -0.03], ["Cd", 0.02, 0.02, -3.07], ["Cd", 0.0, 3.07, -0.03], ["S", -1.48, -1.46, 4.39], ["S", -4.4, -1.46, 1.46], ["S", -1.47, -4.4, 1.46], ["S", 1.49, 1.51, 4.39], ["S", 1.5, -4.4, -1.51], ["S", -4.41, 1.51, -1.51]]}}}, "notes": {"on all the methods": ["Charges from +3 to −1 were calculated, in a supercell of 54 atoms whose images lie 12.5 Å apart. There, at one mean-value k-point, away from Γ, VASP relaxed 41 defect structures with PBEsol, and then, with r²SCAN, the best at each charge that the defect held. A relaxation stops, often at its first step in the second functional, once it is predicted to gain under 4 meV more in the first or 8 meV in the second (16 after its first step), and that gain is counted. One that runs out of steps may have up to 50 meV left. The size correction (after Kumagai and Oba) uses a static permittivity of 9.1. Of the structures in PBEsol, 24 began from random places, at a charge of +1. An earlier best structure at each such charge was also relaxed further in PBEsol, towards a tolerance of 0.2 meV. Where PBEsol left other forms near the best there, the lowest few were relaxed in r²SCAN too. Last, two in PBEsol began from the best structure of a nearby charge. That stage found no clearly lower state that is counted.", "Only its likeliest places and some random ones were calculated, so a lower one may have been missed.", "A guest that takes a host atom's site, and leaves that atom between the others, can count as this defect too, but the search often misses such forms. The values aren't compared with those of the two as separate defects, which may cost less.", "Only the nearest neighbours are listed, so longer bonds may be left out.", "Every value leaves out spin–orbit coupling, which in r²SCAN narrows the host's gap by 0.02 eV (1%).", "The host was relaxed with its symmetry kept. On a coarser k-mesh that both codes took, VASP's gap with the supercell's PAW files differs from our DFT code's in HSE06 by −0.006 eV (−0.3%), and in DD-RSH-CAM by +0.008 eV (+0.3%).", "DD-RSH-CAM's share of exact exchange comes from the electronic permittivity in r²SCAN, and wasn't made self-consistent. Fitted to the screening in the random-phase approximation on r²SCAN's bands, its inverse range is 1.23 Å⁻¹.", "The search can still miss a lower structure. In 91 settled defects of a random sample, twelve further random starting structures at each charge that they held lowered the least energy at some Fermi level by over 0.1 eV in 11, in r²SCAN's first supercell. The median of those falls was 0.4 eV (17% of the gap), and the largest 1.9 eV. Counting unstable charges too, 27 of 424 states fell by over 0.1 eV. This record's search had one more round than was tested there, and how often that still misses a structure wasn't measured.", "To scale any error here, 0.1 eV is 4.7% of this crystal's gap in HSE06. The tests and other runs of ours that the methods' notes cite mostly used earlier builds of the programs."], "on r²SCAN": ["Aligned by the mean electrostatic potential, HSE06's valence-band top lies 0.39 eV below r²SCAN's, and its conduction-band bottom 0.19 eV above r²SCAN's, whose gap is 1.53 eV with the supercell's settings. Unless it is said below, a deep level stays put while those edges move, so its depth changes by that edge's shift.", "With r²SCAN, VASP also relaxed the states that are stable or nearly so in a larger supercell, of 128 atoms whose images lie 16.6 Å apart, and corrected them likewise. That changed their energies by −0.01 eV at +1. The results include those changes, while the structures are the first cell's. Any other charge takes the change of the nearest one that was repeated. Counting from the valence-band top, the first cell alone gave (+1/0) shallow, about 0.027 eV from the conduction-band bottom by a hydrogen-like model.", "The level (+1/0) is shallow: no deeper state of its electron was found by a search that began in PBEsol, and a hydrogen-like model with a calculated band mass of 0.17 free-electron masses binds it by roughly 0.027 eV.", "At a charge of +1, it has 4 S at 2.57 to 2.60 Å and 6 Cd at 3.02 to 3.07 Å.", "Where Ag has a partly filled d or f shell, its levels are less sure, since r²SCAN misplaces such a shell.", "With the Fermi level at the valence-band top, the formation energy is 5.55 eV at a charge of −1. By these runs that charge is never stable, and in a larger cell the defect may not keep it.", "With the Fermi level less than 0.35 eV above the valence-band top its energy is below zero, so it would form until it had pushed the Fermi level back.", "The chemical potentials rest on energies at 0 K in r²SCAN, by our DFT code, of the elements, the host and any competing phases, each relaxed within its symmetry and searched for lower magnetic states in small cells. Those phases were picked from lists of known and predicted crystals by earlier calculations and learned potentials' estimates, so one may have been missed. Unmeasured cells that seem to be only the host with a little of the guest weren't counted."], "on HSE06": ["Our DFT code then relaxed the perfect cell and four of the defect's structures in HSE06, on the same lattice. The perfect cell's atoms hardly moved. The valence-band top is the perfect cell's highest level, moved by HSE06's step from its k-point to the true top, and the gap of 2.1 eV is HSE06's by our DFT code.", "At each structure's end our DFT code searched for a lower electronic state, with the net spin free. The atoms were held in that search, so it can miss a state that is lower only once they have moved. For the states that count it found none more than 0.03 eV lower.", "With r²SCAN, VASP also relaxed the states that are stable or nearly so in a larger supercell, of 128 atoms whose images lie 16.6 Å apart, and corrected them likewise. That changed their energies by −0.01 eV at +1. HSE06 wasn't run in that cell, and its energies at those charges are given the same changes. Any other charge takes the change of the nearest one that was repeated.", "As the Fermi level rises through the gap, the defect's charge goes from +1 to 0. (+1/0) is shallow: no deeper state of its electron was found, and a hydrogen-like model with a calculated band mass of 0.17 free-electron masses binds it by roughly 0.027 eV. No negative state was found to be stable in the gap.", "Counting from the valence-band top, the study from r²SCAN's energies, in the same gap, has (+1/0) shallow, about 0.027 eV from the conduction-band bottom by a hydrogen-like model.", "At a charge of +1, it has 4 S at 2.58 to 2.60 Å and 6 Cd at 3.04 to 3.09 Å.", "The defect's own relaxation in HSE06 gained 0.00 eV at +1, 0.00 eV at 0 and 0.00 eV at −1.", "Where Ag has a partly filled d or f shell, its levels are less sure, since its starting structures and spins come from semilocal functionals, and a hybrid too can misplace such a shell.", "These further numbers aren't settled. Another state at a charge of 0 isn't counted, since some of the charge is in a band. If it is counted, then by HSE06's own states, at +1, 0 and −1, (+1/0) lies 0.55 eV inside the conduction band. The energy of so spread an electron depends on the cell. At its one k-point, the perfect crystal's lowest empty level lies 0.92 eV above the conduction-band bottom, and the electron gains up to 0.10 eV by exchange with itself.", "A shallow level's depth isn't the hybrid's own, since the model takes the mass and permittivity that the study in r²SCAN used."], "on DD-RSH-CAM": ["Our DFT code then relaxed the perfect cell and four of the defect's structures in DD-RSH-CAM, on the same lattice. The perfect cell's atoms hardly moved. The valence-band top is the perfect cell's highest level, moved by DD-RSH-CAM's step from its k-point to the true top, and the gap of 2.7 eV is DD-RSH-CAM's by our DFT code. DD-RSH-CAM's share of exact exchange falls from 100% at short range to 18% at long range, which is the inverse of the crystal's electronic permittivity, and is half way between at 0.4 Å.", "At each structure's end our DFT code searched for a lower electronic state, with the net spin free. The atoms were held in that search, so it can miss a state that is lower only once they have moved. For the states that count it found none more than 0.03 eV lower.", "With r²SCAN, VASP also relaxed the states that are stable or nearly so in a larger supercell, of 128 atoms whose images lie 16.6 Å apart, and corrected them likewise. That changed their energies by −0.01 eV at +1. DD-RSH-CAM wasn't run in that cell, and its energies at those charges are given the same changes. Any other charge takes the change of the nearest one that was repeated.", "As the Fermi level rises through the gap, the defect's charge goes from +1 to 0. (+1/0) is shallow: no deeper state of its electron was found, and a hydrogen-like model with a calculated band mass of 0.17 free-electron masses binds it by roughly 0.027 eV. No negative state was found to be stable in the gap.", "Counting from the valence-band top, the study from r²SCAN's energies, in HSE06's gap of 2.1 eV, has (+1/0) shallow, about 0.027 eV from the conduction-band bottom by a hydrogen-like model.", "At a charge of +1, it has 4 S at 2.57 to 2.60 Å and 6 Cd at 3.04 to 3.09 Å.", "The defect's own relaxation in DD-RSH-CAM gained 0.01 eV at +1, 0.00 eV at 0 and 0.01 eV at −1.", "Where Ag has a partly filled d or f shell, its levels are less sure, since its starting structures and spins come from semilocal functionals, and a hybrid too can misplace such a shell.", "These further numbers aren't settled. Another state at a charge of 0 isn't counted, since some of the charge is in a band. If it is counted, then by DD-RSH-CAM's own states, at +1, 0 and −1, (+1/0) lies 0.38 eV inside the conduction band. The energy of so spread an electron depends on the cell. At its one k-point, the perfect crystal's lowest empty level lies 0.96 eV above the conduction-band bottom, and the electron gains up to 0.29 eV by exchange with itself.", "A shallow level's depth isn't the hybrid's own, since the model takes the mass and permittivity that the study in r²SCAN used."]}, "run_times": ["HSE06 single point, with a search for lower states, in our DFT code (54 atoms): 259 s on 8 vCPUs (AMD EPYC).", "HSE06 relaxation, with a search for lower states, in our DFT code, 5 runs (54 to 55 atoms): 117 to 736 s each on 8 vCPUs (AMD EPYC, Intel Xeon).", "HSE06 band edges of the host in our DFT code (2 atoms): 27 s on 16 vCPUs (Intel Xeon).", "DD-RSH-CAM single point, with a search for lower states, in our DFT code (54 atoms): 482 s on 8 vCPUs (Intel Xeon).", "DD-RSH-CAM relaxation, with a search for lower states, in our DFT code, 5 runs (54 to 55 atoms): 222 to 1,219 s each on 8 vCPUs (Intel Xeon).", "DD-RSH-CAM band edges of the host in our DFT code (2 atoms): 34 s on 16 vCPUs (Intel Xeon).", "HSE06 single point of a reference in our DFT code (1 atoms): 9 s on 8 vCPUs (AMD EPYC).", "r²SCAN single point, with a search for lower states, in our DFT code, 2 runs (54 to 55 atoms): 61 to 82 s each on 8 vCPUs (Intel Xeon).", "r²SCAN single point of a reference in our DFT code (1 atoms): 5 s on 8 vCPUs (AMD EPYC)."]}